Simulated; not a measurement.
{"subject": "A step of wet etching: the Ti–O bond of Ti(OH)₃–OTi(OH)₃, attacked in water by H₃O⁺ (hydrolysis), with 3 further water molecules", "context": "The cluster is a free molecule that stands for one site of TiO₂, with no lattice to hold it. A metal starts with at most four neighbours here, fewer than it has in many solids, and so may react far more easily than its film. Its levels include its uptake of water, which is taken to be fast, so they aren't like for like with a nonmetal's. It can take up only the case's own few waters, which it shares with any second metal, so it may still have too few. The etchant is met in acid baths. Clusters and etchants are crossed systematically, so this needn't be a workable etch, and one step's rate isn't a film's etch rate.", "cluster_smiles": "[OH][Ti]([OH])([OH])[O:2][Ti:1]([OH])([OH])[OH]", "etchant_smiles": "[OH3+:3]", "numbered_atoms": "1 is the centre, 2 leaves it, and 3 or an atom like it attacks. Protons on N, O, S and halogens are free to move, so the names are of the starting forms.", "total_charge": 1, "method": {"search": "A learned potential (OrbMol-v2), with a correction for the solvent that we fitted to DFT, searched at random for the complexes, intermediates and saddles, with protons passing directly or by way of the other molecules. It kept only paths on which the named etchant breaks the named bond, though a water may bind the centre too, and which leave the cluster's other bonds whole. So an attack by another of the molecules, on another bond or on a capping group may be faster. It also left out structures with a further bridge to a metal, which can be much lower. Most of that search ran on a quicker network that we taught to copy the potential, which then refined the lowest. A second search tried more of the waters on each metal, and other ways of sharing them and their protons, at the minima and saddles of the likelier paths, and a third did so again at those that then seemed to decide the barrier. DFT converged those that seemed clearly lower, and ωB97M-V chose among them. B3LYP-D4 binds each of a metal's ligands about 10 kJ/mol more weakly than ωB97M-V. That, and its liking for H₃O⁺, were then allowed for in choosing those forms, the paths and the side wells. All structures are closed shells, so no path by way of radicals, or of the solid's own electrons and holes, was searched.", "structures_and_vibrations": "B3LYP-D4 in PySCF, in a C-PCM continuum of water with SMD's radii (but at least 2 Å for metals), then converged the lowest candidates, followed each saddle downhill to both its ends by relaxations in short steps, and gave the vibrations, by differences of its forces. Its basis is def2-SVP on H to F, and def2-TZVP on heavier atoms without the main groups' f functions, with diffuse functions on N, chalcogens and halogens. Every structure, vibration and energy here is from DFT or beyond. ", "energies": "Final energies are single points by PySCF, in the def2-TZVPD basis with density fitting, in SMD's continuum of water at 25 °C, with SMD18's radii for Br and I and at least 2 Å for each metal. Elements past Kr have def2's scalar-relativistic core potentials, and there is no other relativity, no spin–orbit coupling and no counterpoise correction. The second continuum is C-PCM, with 1.2 times the van der Waals radii (1.32 Å for H, and at least 2.4 Å for metals) and no surface tensions. The values in a vacuum are on the same structures. There most ions with two or more negative charges don't bind their last electrons, which only the basis holds in. CCSD(T) is a composite estimate of its basis limit in a vacuum, with ωB97M-V's solvation energy added: Hartree–Fock in quadruple zeta, MP2's correlation extrapolated from triple and quadruple zeta (both by PySCF), and Psi4's DLPNO-CCSD(T) less its local MP2 in triple zeta, with its normal cut-offs, but for a tight one on pairs and looser ones on triples. The bases are jun-cc-pV(n+d)Z for H, B to F and Al to Cl, cc-pwCVnZ for the d block, and aug-cc-pwCVnZ less its highest diffuse shell for the heavier p block, with core potentials from Cu on. The d block's outer cores and the heavier p block's d shells are correlated, and other cores are frozen. On 14 small reactions of ours, the local approximation was 0.014 eV (0.6% of their mean size) from canonical CCSD(T) on average, and at most 0.04 eV (3%), and bound every complex a little too weakly.", "charges_and_bond_orders": "Charges, Wiberg's bond orders (both in intrinsic atomic orbitals) and frontier levels are ωB97M-V's in SMD. Atoms are numbered by their lines in that point's own structure, and angles are in degrees.", "free_energies": "A free energy adds to each method's energy the zero-point and thermal terms of a rigid rotor and harmonic oscillator, with Grimme's free-rotor entropy for soft modes, at 1 mol/L. Each state is the lowest arrangement that was found for it, with no symmetry number or entropy of conformers, so values are for one bond. Changes of conformer and of hydrogen bonds, the moves of protons away from an intermediate's centre or within the reactants' and products' complexes, and a metal's uptake of water are all taken to be fast.", "barriers_and_rates": "The barrier is the largest rise in free energy along the path, from the separate reactants, their complex, or any intermediate that is reached before that rise's top. B3LYP-D4, with estimated thermal terms, judges which minima off the path are so reached. But where such a minimum seemed deep enough to raise the barrier, and its way in lay within about 30 kJ/mol of that top, ωB97M-V at 25 °C settles it for all methods. Every method's barrier is along the path that is lowest by ωB97M-V, which needn't be its own lowest. Rates are Eyring's, with no tunnelling or recrossing. The continuum is that of pure water at 25 °C at every temperature, which is a rough stand-in for a hot or concentrated bath, and its own entropy is counted in the energy. Bringing molecules together costs a gas's entropy here, so a barrier from the separate reactants probably grows too fast with temperature, by roughly 15 kJ/mol in 100 K, and these rates give no reliable activation energy."}, "known_errors": "These calculations missed their check against measurements, in every method. On 31 measured rates of molecules in water, ωB97M-V's barriers are 13 kJ/mol (17%) off on average, which is over a hundredfold in rate. It orders 49 of 53 clearly different pairs of molecules' rates rightly, but its differences are about as far off as the measured ones are large. Against 19 etch rates of Si, Ge and their compounds, each taken as one site's barrier, it's 27 kJ/mol (30%) off, and orders only 16 of 21 clear pairs rightly, so it doesn't predict selectivities. Its 22 activation energies are 30 kJ/mol (51%) too low on average. No molecule tested an oxidation, fluoride's attack on Si, or any bond of Si or Ge but Si–O, and nothing tested HfO₂, ZrO₂, a low-k film or any III–V compound but AlN. For metals, ωB97M-V's barriers are 15 kJ/mol (29%) too low on average for eight exchanges on dissolved Al and Ga. Against nine etch rates of metals' oxides they are 44 (54%) too low, and order only 8 of 14 clear pairs rightly. Water's own path also runs in such a bath, so a barrier above water's doesn't mean that this etchant slows the step. In our own tests, three new searches in place of the one, with an earlier and less thorough way of following them up, moved 102 barriers by 4 kJ/mol (6%) on average, 13 of them by over 10, and by at most 26. Converging and vibrating the structures again in a triple-zeta basis on every atom moved 21 smaller cases' barriers by 1.2 kJ/mol (1.4%) on average, and by at most 4. The forces leave out the grid's response. Adding it, on a finer grid, moved 34 structures' free energies by 0.3 kJ/mol on average (0.4% of a typical barrier), and by at most 3.", "separate_reactants": {"about": "The zero of every level is the cluster alone at 1 mol/L, and the etchant together with its waters at 1 mol/L, each in the continuum. Its metal has taken up no more water there, so the other levels include any that it then binds.", "cluster": {"centre": "Ti6", "centre's_charge": 1.53, "centre's_neighbours": [{"atoms": "Ti6–O5", "group": "O(Ti), which leaves", "length_ang": 1.803, "bond_order": 0.99, "charge": -0.75, "hydrogen_bonds_accepted": 0}, {"atoms": "Ti6–O7", "group": "OH", "length_ang": 1.813, "bond_order": 0.99, "charge": -0.79, "hydrogen_bonds_accepted": 0, "angle_from_the_leaving_atom": 113}, {"atoms": "Ti6–O8", "group": "OH", "length_ang": 1.843, "bond_order": 0.87, "charge": -0.8, "hydrogen_bonds_accepted": 1, "angle_from_the_leaving_atom": 102}, {"atoms": "Ti6–O9", "group": "OH", "length_ang": 1.822, "bond_order": 0.96, "charge": -0.8, "hydrogen_bonds_accepted": 0, "angle_from_the_leaving_atom": 112}], "highest_filled_eV": -11.124, "lowest_empty_eV": 0.459}, "etchant_with_its_waters": {"molecules": "H₃O⁺ + 3 H₂O", "highest_filled_eV": -12.24, "imaginary_modes_counted_as_real_per_cm": ["30i"]}}, "mechanism": "hydrolysis, in which the metal's uptake of water isn't counted as a step of its own", "lowest_path_found": [{"point": "the reactants' complex", "molecules": "Ti₂H₁₁O₉⁺ + 2 H₂O", "free_energy_at_25_C_kJ_per_mol": {"ωB97M-V": -16.9, "PBE0-D3(BJ)": -6.3, "r²SCAN-D4": -14.6, "LC-ωPBE-D3(BJ)": -8.5, "ωB97M-V in C-PCM": -29.3}, "energy_without_thermal_terms_by_ωB97M-V_kJ_per_mol": -102.1, "centre": "Ti6", "centre's_charge": 1.53, "centre's_neighbours": [{"atoms": "Ti6–O5", "group": "O(Ti), which leaves", "length_ang": 1.773, "bond_order": 1.09, "charge": -0.7, "hydrogen_bonds_accepted": 0}, {"atoms": "Ti6–O7", "group": "OH", "length_ang": 1.849, "bond_order": 0.85, "charge": -0.8, "hydrogen_bonds_accepted": 1, "angle_from_the_leaving_atom": 107}, {"atoms": "Ti6–O8", "group": "OH", "length_ang": 1.809, "bond_order": 1.02, "charge": -0.77, "hydrogen_bonds_accepted": 0, "angle_from_the_leaving_atom": 113}, {"atoms": "Ti6–O11", "group": "OH", "length_ang": 1.848, "bond_order": 0.85, "charge": -0.8, "hydrogen_bonds_accepted": 1, "angle_from_the_leaving_atom": 108}]}, {"point": "saddle 1", "what": "Between the two ends of its descents, Ti6–O5 breaks.", "unstable_mode_per_cm": "44i", "that_mode_mostly_changes": ["O5–Ti6"], "free_energy_at_25_C_kJ_per_mol": {"ωB97M-V": 23.0, "PBE0-D3(BJ)": 46.5, "r²SCAN-D4": 34.9, "LC-ωPBE-D3(BJ)": 24.3, "ωB97M-V in C-PCM": 19.6}, "energy_without_thermal_terms_by_ωB97M-V_kJ_per_mol": -66.0, "centre": "Ti6", "centre's_charge": 1.4, "centre's_neighbours": [{"atoms": "Ti6–O5", "group": "O(Ti), which leaves", "length_ang": 3.011, "bond_order": 0.04, "charge": -0.65, "hydrogen_bonds_accepted": 1}, {"atoms": "Ti6–O7", "group": "O", "length_ang": 1.643, "bond_order": 1.94, "charge": -0.69, "hydrogen_bonds_accepted": 0, "angle_from_the_leaving_atom": 162}, {"atoms": "Ti6–O8", "group": "OH₂", "length_ang": 2.158, "bond_order": 0.3, "charge": -0.72, "hydrogen_bonds_accepted": 0, "angle_from_the_leaving_atom": 58}, {"atoms": "Ti6–O9", "group": "OH", "length_ang": 1.911, "bond_order": 0.71, "charge": -0.81, "hydrogen_bonds_accepted": 1, "angle_from_the_leaving_atom": 80}, {"atoms": "Ti6–O11", "group": "OH₂", "length_ang": 2.19, "bond_order": 0.28, "charge": -0.71, "hydrogen_bonds_accepted": 0, "angle_from_the_leaving_atom": 74}, {"atoms": "Ti6–O12", "group": "OH", "length_ang": 1.911, "bond_order": 0.7, "charge": -0.82, "hydrogen_bonds_accepted": 1, "angle_from_the_leaving_atom": 86}]}, {"point": "the products' complex", "molecules": "TiH₉O₆⁺ + TiH₆O₅", "free_energy_at_25_C_kJ_per_mol": {"ωB97M-V": 4.4, "PBE0-D3(BJ)": 23.4, "r²SCAN-D4": 8.6, "LC-ωPBE-D3(BJ)": 13.7, "ωB97M-V in C-PCM": -7.4}, "energy_without_thermal_terms_by_ωB97M-V_kJ_per_mol": -75.1, "centre": "Ti6", "centre's_charge": 1.55, "centre's_neighbours": [{"atoms": "Ti6–O5", "group": "OH₂(Ti), which leaves", "length_ang": 3.898, "bond_order": 0, "charge": -0.72, "hydrogen_bonds_accepted": 0}, {"atoms": "Ti6–O8", "group": "OH", "length_ang": 1.884, "bond_order": 0.76, "charge": -0.81, "hydrogen_bonds_accepted": 1}, {"atoms": "Ti6–O9", "group": "OH", "length_ang": 1.834, "bond_order": 0.95, "charge": -0.8, "hydrogen_bonds_accepted": 0}, {"atoms": "Ti6–O11", "group": "OH", "length_ang": 1.815, "bond_order": 1.04, "charge": -0.76, "hydrogen_bonds_accepted": 0}, {"atoms": "Ti6–O12", "group": "OH", "length_ang": 1.879, "bond_order": 0.78, "charge": -0.8, "hydrogen_bonds_accepted": 1}, {"atoms": "Ti6–O13", "group": "OH₂", "length_ang": 2.2, "bond_order": 0.27, "charge": -0.73, "hydrogen_bonds_accepted": 0}]}], "barrier": {"at_25_C_kJ_per_mol": {"ωB97M-V": 39.9, "PBE0-D3(BJ)": 52.7, "r²SCAN-D4": 49.5, "LC-ωPBE-D3(BJ)": 32.8, "ωB97M-V in C-PCM": 48.9}, "range_over_the_methods_kJ_per_mol": 19.9, "that_range_as_percent_of_ωB97M-V's_barrier": 50, "by_ωB97M-V_it_runs": "from the reactants' complex to saddle 1", "its_parts_by_ωB97M-V_kJ_per_mol": {"energy_in_a_vacuum": 105.3, "the_continuum": -69.3, "zero_point_energy": 2.4, "thermal_enthalpy": -1.5, "minus_T_times_entropy": 2.8}, "the_same_rise_by_the_structures'_B3LYP-D4_kJ_per_mol": 50.1}, "rates": [{"celsius": 25, "barrier_by_ωB97M-V_kJ_per_mol": 39.9, "log10_of_the_rate_per_second_with_1_mol_per_L_of_etchant": {"ωB97M-V": 5.8, "PBE0-D3(BJ)": 3.6, "r²SCAN-D4": 4.1, "LC-ωPBE-D3(BJ)": 7.0, "ωB97M-V in C-PCM": 4.2}}, {"celsius": 80, "barrier_by_ωB97M-V_kJ_per_mol": 40.4, "log10_of_the_rate_per_second_with_1_mol_per_L_of_etchant": {"ωB97M-V": 6.9, "PBE0-D3(BJ)": 4.2, "r²SCAN-D4": 5.5, "LC-ωPBE-D3(BJ)": 7.5, "ωB97M-V in C-PCM": 5.6}}, {"celsius": 160, "barrier_by_ωB97M-V_kJ_per_mol": 52.9, "log10_of_the_rate_per_second_with_1_mol_per_L_of_etchant": {"ωB97M-V": 6.6, "PBE0-D3(BJ)": 3.7, "r²SCAN-D4": 5.1, "LC-ωPBE-D3(BJ)": 6.4, "ωB97M-V in C-PCM": 6.9}}], "net_reaction": {"about": "That bond's reaction with the neutral reagent, between separate molecules in the continuum with no explicit water, each at 1 mol/L but for water, which is pure. Against eight measured equilibria, ωB97M-V's net reactions are 28 kJ/mol (109%) too favourable for the four in which HF replaces a borate's OH, and 6 (47%) off on average for the rest.", "smiles": "O + [OH][Ti]([OH])([OH])[O][Ti]([OH])([OH])[OH] >> [OH][Ti]([OH])([OH])[OH] + [OH][Ti]([OH])([OH])[OH]", "free_energy_at_25_C_kJ_per_mol": {"ωB97M-V": 10.6, "PBE0-D3(BJ)": 14.3, "r²SCAN-D4": 14.1, "LC-ωPBE-D3(BJ)": 12.0, "CCSD(T)": 25.3, "ωB97M-V in C-PCM": 9.7}, "energy_without_thermal_terms_by_ωB97M-V_kJ_per_mol": 41.7}, "starts_in_the_search": 11152, "series": ["M(OH)₃–OM(OH)₃, in which what changes is the element M", "Ti(OH)₃–OTi(OH)₃ with each etchant"], "structures_ang": {"the separate cluster": ["O -1.790 0.089 1.139", "Ti -1.067 1.429 0.166", "O -0.587 2.858 1.194", "O -2.197 2.038 -1.131", "O 0.405 0.627 -0.563", "Ti 1.207 -0.985 -0.468", "O 2.856 -0.917 0.282", "O 0.030 -1.947 0.574", "O 1.415 -1.752 -2.107", "H -1.312 -0.775 1.121", "H -0.229 2.789 2.094", "H -2.827 1.477 -1.610", "H 3.134 -0.312 0.989", "H 0.258 -2.747 1.076", "H 0.703 -1.872 -2.757"], "the reactants' complex": ["O 2.442 0.011 -0.645", "Ti 1.254 -0.888 0.375", "O 1.959 -2.560 0.341", "O -0.187 -1.537 1.897", "O -0.174 -1.008 -0.800", "Ti -1.425 -0.327 -1.857", "O -2.841 0.162 -0.773", "O -1.997 -1.489 -3.120", "O 0.557 1.039 1.074", "O 2.411 -0.591 2.219", "O -0.719 1.178 -2.667", "O -1.992 0.446 1.762", "O 1.173 2.401 -1.171", "H 2.233 0.915 -0.978", "H 1.717 -3.316 0.898", "H 0.185 -1.617 2.789", "H -3.757 0.246 -1.084", "H -1.705 -2.404 -3.259", "H -0.390 1.050 1.357", "H -2.465 0.383 0.893", "H 2.500 0.336 2.497", "H 3.309 -0.961 2.211", "H -1.030 1.522 -3.519", "H 0.673 1.724 0.369", "H -2.622 0.795 2.410", "H -0.969 -0.929 1.977", "H 1.379 3.322 -1.388", "H 0.481 2.098 -1.811"], "saddle 1": ["O -0.488 0.445 -3.131", "Ti -0.454 -0.223 -1.395", "O 1.577 -0.548 -1.258", "O -0.743 -1.686 0.126", "O -0.456 1.100 -0.401", "Ti 1.064 0.861 2.187", "O 1.833 1.238 3.590", "O 0.879 2.738 1.141", "O 2.428 0.362 0.945", "O -0.212 -2.359 -2.641", "O -0.944 1.553 2.722", "O 0.273 -0.873 2.336", "O -2.568 -0.613 -1.587", "H -0.493 1.403 -3.279", "H 1.910 -1.436 -1.462", "H -0.359 -1.433 1.037", "H 1.714 3.085 0.787", "H 0.353 2.418 0.360", "H 2.011 -0.223 -0.383", "H -0.855 -3.047 -2.409", "H 3.372 0.431 1.147", "H -0.336 -2.212 -3.592", "H -1.673 1.086 2.281", "H -1.135 2.500 2.621", "H -0.046 -1.224 3.179", "H -0.510 -2.611 -0.043", "H -3.077 0.028 -2.111", "H -3.067 -0.759 -0.767"], "the products' complex": ["O 0.715 -3.048 -1.086", "Ti -0.322 -1.191 -1.731", "O -0.853 -1.334 0.320", "O -1.766 -2.222 -2.163", "O 1.447 -0.376 -0.846", "Ti 0.024 1.846 2.024", "O -1.086 0.499 -1.792", "O -1.528 0.840 1.666", "O 0.000 3.657 2.307", "O 0.585 -1.259 -3.306", "O 0.247 1.347 3.755", "O 1.593 1.078 1.332", "O -0.314 2.382 -0.082", "H 1.684 -2.990 -1.041", "H -1.110 -0.501 0.819", "H -2.453 -2.442 -1.513", "H -2.045 0.588 -1.912", "H 1.474 0.173 -0.003", "H -2.008 0.497 2.436", "H 1.331 -1.840 -3.521", "H -0.295 4.298 1.642", "H 0.326 0.460 4.140", "H 2.088 0.013 -1.460", "H 0.518 -3.835 -1.619", "H -0.289 -1.863 0.905", "H 2.214 0.683 1.965", "H 0.406 2.871 -0.509", "H -0.585 1.667 -0.726"]}, "run_times": ["search by a learned potential (OrbMol-v2) plus a model of solvation (28 atoms): 878 s on 32 vCPUs (AMD EPYC).", "convergence of saddles, with the descents to their ends, by B3LYP-D4 in C-PCM water, in PySCF, 2 runs (28 atoms): 768 to 892 s each on 16 vCPUs (AMD EPYC, Intel Xeon).", "relaxation of the lowest candidates by B3LYP-D4 in C-PCM water, in PySCF, 5 runs (28 atoms): 217 to 695 s each on 16 vCPUs (AMD EPYC, Intel Xeon).", "search by a learned potential (OrbMol-v2) plus a model of solvation, 5 runs (13 to 28 atoms): 116 to 1,018 s each on 16 vCPUs (AMD EPYC, Intel Xeon).", "vibrations by B3LYP-D4 in C-PCM water, in PySCF, 3 runs (28 atoms): 685 to 988 s each on 32 vCPUs (AMD EPYC, Intel Xeon).", "def2-TZVPD single points in PySCF, in four functionals in SMD water, and in ωB97M-V also in C-PCM and a vacuum, 7 runs (28 atoms): 796 to 1,284 s each on 8 vCPUs (AMD EPYC, Intel Xeon).", "relaxation of the lowest candidates by B3LYP-D4 in C-PCM water, in PySCF (15 atoms): 377 s on 8 vCPUs (Intel Xeon).", "vibrations by B3LYP-D4 in C-PCM water, in PySCF (15 atoms): 313 s on 16 vCPUs (AMD EPYC).", "relaxation of the lowest candidates by B3LYP-D4 in C-PCM water, in PySCF, 3 runs (3 to 13 atoms): 17 to 163 s each on 4 vCPUs (AMD EPYC).", "vibrations by B3LYP-D4 in C-PCM water, in PySCF, 3 runs (3 to 13 atoms): 7 to 149 s each on 4 vCPUs (AMD EPYC, Intel Xeon).", "search by a learned potential (OrbMol-v2) plus a model of solvation, 2 runs (3 to 9 atoms): 10 to 205 s each on 4 vCPUs (AMD EPYC, Intel Xeon).", "def2-TZVPD single points in PySCF, in four functionals in SMD water, and in ωB97M-V also in C-PCM and a vacuum, 4 runs (3 to 15 atoms): 18 to 500 s each on 4 vCPUs (AMD EPYC)."]}